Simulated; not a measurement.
{"film": "amorphous Ga–Zn oxide (Ga:Zn = 5:1)", "defect": "one added H", "method": "Plane-wave PAW DFT in VASP 6.6.1, with the potentials In_d, Ga_d_GW, Zn, O and H, at 450 eV, in a periodic amorphous cell of about 72 metal atoms, made self-consistent at the one k-point (¼, ¼, ¼). Each run begins with a rough one in PBEsol, which in a charged cell gives a BRMIX warning, as it starts from neutral atoms. Every run is a single point at a structure that r²SCAN relaxed in our DFT code, in a cell that a learned potential had quenched. A defect's structure is a minimum from a search about one site. It needn't be the lowest there, nor its charge the stable one. The cell has one defect for about 100 O, and a uniform background cancels any charge. Its O are matched to the perfect film's by the least movement, which also names any vacant site, and a distance from the defect is from the nearest of that site and its H. r²SCAN and LAK are meta-GGAs, and HSE06 is a screened hybrid. A hyperfine coupling, as ESR or ENDOR sees it, is between the cell's one unpaired electron and a nucleus, with the atoms at rest, scalar relativity and no spin–orbit coupling. It has an isotropic (Fermi contact) part and a dipolar one, and its principal values include both. The core's polarisation is included for O, and left out for the metals. The nuclear g-factors are 5.586 for ¹H, −0.758 for ¹⁷O, 1.231 for ¹¹⁵In, 1.344 for ⁶⁹Ga and 0.350 for ⁶⁷Zn, from PySCF's table. An atom's spin is that within its own sphere, so the atoms' spins add up to less than one, and H's small sphere holds only about 37% of a neutral H atom's. The spread is the share of the atoms over which the spin lies, by the participation ratio of their spins' sizes. The pattern's standard deviation is that in field of all the ESR lines together, resolved splittings included, from the couplings of all the cell's In, Ga and H, taken as those isotopes, over all directions, at a g of 2 and in a much greater field. It isn't one line's width, and where one nucleus gives most of it, ESR may see separate lines. In, Ga and Zn count as bonded to O within 2.65, 2.35 and 2.5 Å, and to H within 2.45, 2.2 and 2.25, and H to O within 1.3.", "film's_making": "The film is modelled by 8 cubic, periodic and stoichiometric cells of 174 atoms, with no surface and no hydrogen of their own. A learned potential cooled each from a melt, at 10 K/ps from 1,900 to 700 K, at no pressure. r²SCAN relaxed the cells to zero pressure, though a cube keeps a shear stress of about 1 GPa, and aged them: it put a vacancy (neutral, and +2) or a proton at each O, or a hydride beside each metal atom, relaxed, undid that and relaxed again, and kept any form that was over 0.04 eV lower with no O–O or metal–metal bond. A wider search can still find lower ones. A sputtered or ALD film isn't made so, and its structure may differ.", "known_errors": "Such a form is almost never the stable one, and many sites have none. Of about 2,100, 99% lay over the mean of the two neighbouring charges in HSE06, and a neutral H atom by 1.7 to 3.2 eV. In eight small radicals in r²SCAN, each element's largest principal values were on average within 3% of those of PySCF with all electrons. In another, whose spin lies in a p orbital of O, r²SCAN's isotropic part there was 50% too large, and HSE06's 4%. At a Zn with spin in its d shell, the core's term that is left out can exceed the isotropic coupling. In six defects' cells in r²SCAN, four k-points moved the largest isotropic coupling by at most 3%, though in three the gap closed, so a larger cell, which wasn't tried, might not hold the electron so. LAK's and HSE06's values are at r²SCAN's structure, and would differ at their own. No second code has repeated a film.", "lab_check": "Against the largest principal values at ten nuclei, of interstitial Zn in ZnSe, H in CaF₂, muonium in MgO and the radicals ZnH, GaO and InO, HSE06's median miss was 5%, with eight within 30%, which passes our bars of 15% and three quarters. r²SCAN's was 5%, and LAK's 6%. But the only Ga and In among them, in GaO and InO, were 46 and 68% too small in HSE06, 30 and 44% in r²SCAN, and 10 and 12% in LAK. We found no measured coupling of a vacancy, or in a film.", "series": "Hyperfine couplings: added H atoms in amorphous Ga–Zn oxide (Ga:Zn = 5:1)", "cell": {"name": "cell 7, site 171", "atoms_with_no_defect": "Ga60 Zn12 O102", "side_Å": 12.86, "film's_density_g/cm³": 5.2}, "charge": "0", "hydrogen_is": "H on metal", "atoms_within_4_Å_of_the_defect_or_described_below,_by_their_numbers_in_this_cell,_xyz_in_Å": "H 174: 0.00 0.00 0.00; Zn 65: -1.75 0.26 -0.45; O 171: -0.71 0.50 -2.10; Zn 62: 2.32 0.01 0.23; O 88: 1.53 -1.81 0.40; O 85: 1.50 1.23 1.49; O 142: -1.88 -1.63 0.22; Ga 35: -0.19 1.94 1.64; O 96: -1.83 0.92 1.58; O 157: -0.22 -1.03 2.51; O 83: 2.10 0.37 -1.73; Ga 24: 0.81 1.60 -2.28; O 112: -1.13 2.69 0.12; Ga 3: 0.47 -2.50 1.74; Ga 21: -2.09 -0.88 2.14; Ga 52: -0.53 -1.13 -2.97; Ga 20: 1.80 -2.78 -1.14; O 95: 0.40 -2.57 -2.35; O 116: 1.10 3.23 -1.48; O 111: -3.57 1.04 -0.44; Ga 44: -2.36 -2.81 -1.11; O 145: -2.31 -1.75 -2.68; Ga 12: -2.88 2.59 0.85; Ga 28: 2.69 2.26 2.43", "electrons": "one fewer than O²⁻, OH⁻, H⁻ and H₂ need, as with a neutral H atom or a hole on O", "energy_over_the_mean_of_the_two_neighbouring_charges'_forms_(at_−1,_the_one_that_was_searched_as_H⁻_on_metal)_in_HSE06_in_dft,_which_is_positive_if_this_form_is_never_the_stable_one_eV": 1.97, "spin's_spread": {"r²SCAN": 0.024, "LAK": 0.024, "HSE06": 0.022}, "atom_with_the_most_spin_in_its_sphere": {"r²SCAN": "H 174", "LAK": "H 174", "HSE06": "H 174"}, "nuclei,_which_are_any_H_and_the_atoms_with_the_most_spin_or_contact_density": [{"nucleus": "¹H of atom 174", "neighbours_(and_how_many_O_each_metal_has)": "Zn at 1.83 Å (4 O); nearest O at 2.27 and 2.40 Å", "spin_in_s,_p_and_d": {"r²SCAN": "0.303 0.001 0.000", "LAK": "0.307 0.001 0.000", "HSE06": "0.316 0.001 0.000"}, "isotropic_coupling_MHz": {"r²SCAN": 1167, "LAK": 1173, "HSE06": 1200}, "principal_values_MHz": {"r²SCAN": [1164, 1168, 1170], "LAK": [1170, 1175, 1176], "HSE06": [1196, 1200, 1203]}}, {"nucleus": "¹⁷O of atom 171", "neighbours_(and_how_many_O_each_metal_has)": "Ga at 1.86 Å (4 O), Ga at 1.88 Å (4 O), Zn at 1.97 Å (4 O); H at 2.27 Å", "from_the_defect_Å": 2.27, "in_the_perfect_film": "Ga at 1.86 Å (4 O), Ga at 1.88 Å (4 O), Zn at 1.93 Å (4 O)", "moved_from_there_Å": 0.17, "spin_in_s,_p_and_d": {"r²SCAN": "0.006 0.097 0.000", "LAK": "0.006 0.104 0.000", "HSE06": "0.006 0.091 0.000"}, "isotropic_coupling_MHz": {"r²SCAN": -47.3, "LAK": -52.3, "HSE06": -44.8}, "principal_values_MHz": {"r²SCAN": [-28.1, -28.3, -85.6], "LAK": [-32.8, -33.1, -90.9], "HSE06": [-26.5, -26.6, -81.3]}}, {"nucleus": "¹⁷O of atom 96", "neighbours_(and_how_many_O_each_metal_has)": "Ga at 1.90 Å (6 O), Ga at 1.93 Å (5 O), Ga at 2.10 Å (6 O), Zn at 2.13 Å (4 O)", "from_the_defect_Å": 2.58, "in_the_perfect_film": "Ga at 1.90 Å (6 O), Ga at 1.92 Å (5 O), Zn at 2.09 Å (4 O), Ga at 2.13 Å (6 O)", "moved_from_there_Å": 0.08, "spin_in_s,_p_and_d": {"r²SCAN": "0.002 0.058 0.000", "LAK": "0.002 0.059 0.000", "HSE06": "0.002 0.054 0.000"}, "isotropic_coupling_MHz": {"r²SCAN": -17.6, "HSE06": -15.4}, "principal_values_MHz": {"r²SCAN": [-6.0, -6.2, -40.6], "LAK": [-9.0, -9.3, -42.1], "HSE06": [-4.5, -4.6, -37.3]}}, {"nucleus": "⁶⁷Zn of atom 65", "neighbours": "O at 1.97, 1.97, 2.01 and 2.13 Å; H at 1.83 Å; nearest metal Ga at 2.85 Å", "from_the_defect_Å": 1.83, "in_the_perfect_film": "O at 1.93, 1.96, 1.99 and 2.09 Å; nearest metal Ga at 2.84 Å", "moved_from_there_Å": 0.09, "spin_in_s,_p_and_d": {"r²SCAN": "-0.007 0.004 0.052", "LAK": "-0.008 0.002 0.055", "HSE06": "-0.006 0.007 0.043"}, "isotropic_coupling_MHz": {"r²SCAN": -36.2, "LAK": -37.6, "HSE06": -28.2}, "principal_values_MHz": {"r²SCAN": [-21.5, -40.0, -47.1], "LAK": [-22.3, -41.4, -49.0], "HSE06": [-14.2, -32.3, -38.1]}}, {"nucleus": "⁶⁹Ga of atom 28", "neighbours": "O at 1.84, 1.84, 1.86 and 1.88 Å; nearest metal Ga at 3.01 Å", "from_the_defect_Å": 4.28, "in_the_perfect_film": "O at 1.84, 1.84, 1.86 and 1.89 Å; nearest metal Ga at 2.99 Å", "moved_from_there_Å": 0.02, "spin_in_s,_p_and_d": {"r²SCAN": "0.002 0.004 0.001", "LAK": "0.002 0.004 0.001", "HSE06": "0.002 0.003 0.001"}, "isotropic_coupling_MHz": {"r²SCAN": 40.7, "LAK": 40.1, "HSE06": 34.5}, "principal_values_MHz": {"r²SCAN": [38.0, 38.2, 45.9], "LAK": [37.3, 37.5, 45.5], "HSE06": [32.0, 32.2, 39.4]}}, {"nucleus": "⁶⁹Ga of atom 35", "neighbours": "O at 1.84, 1.93, 1.93, 1.94 and 2.15 Å; nearest metal Ga at 2.87 Å", "from_the_defect_Å": 2.54, "in_the_perfect_film": "O at 1.83, 1.92, 1.93, 1.93 and 2.14 Å; nearest metal Ga at 2.87 Å", "moved_from_there_Å": 0.01, "spin_in_s,_p_and_d": {"r²SCAN": "-0.002 -0.003 0.000", "LAK": "-0.002 -0.003 0.000", "HSE06": "-0.002 -0.003 0.000"}, "isotropic_coupling_MHz": {"r²SCAN": -26.8, "LAK": -29.2, "HSE06": -30.1}, "principal_values_MHz": {"r²SCAN": [-26.0, -26.8, -27.6], "LAK": [-28.3, -29.1, -30.1], "HSE06": [-29.1, -30.2, -31.0]}}, {"nucleus": "⁶⁷Zn of atom 62", "neighbours": "O at 1.94, 1.95, 1.98 and 2.01 Å; nearest metal Ga at 3.15 Å", "from_the_defect_Å": 2.33, "in_the_perfect_film": "O at 1.94, 1.95, 1.97 and 2.00 Å; nearest metal Ga at 3.14 Å", "moved_from_there_Å": 0.03, "spin_in_s,_p_and_d": {"r²SCAN": "-0.003 -0.002 0.008", "LAK": "-0.002 -0.002 0.008", "HSE06": "-0.002 -0.002 0.007"}, "isotropic_coupling_MHz": {"r²SCAN": -10.7, "LAK": -10.0, "HSE06": -10.0}, "principal_values_MHz": {"r²SCAN": [-8.5, -11.3, -12.2], "LAK": [-7.9, -10.7, -11.6], "HSE06": [-8.0, -10.7, -11.4]}}], "ESR_pattern's_standard_deviation_mT": {"whole": {"r²SCAN": 21.0, "LAK": 21.1, "HSE06": 21.5}, "without_the_nucleus_that_adds_most": {"r²SCAN": 2.2, "LAK": 2.4, "HSE06": 2.1}}, "run_times": ["r²SCAN single point with spin, and hyperfine couplings, in VASP (175 atoms): 1,655 s on 16 vCPUs (Intel Xeon).", "LAK single point with spin, and hyperfine couplings, in VASP (175 atoms): 2,351 s on 16 vCPUs (AMD EPYC).", "HSE06 single point with spin, and hyperfine couplings, in VASP (175 atoms): 4,201 s on 32 vCPUs (AMD EPYC)."]}